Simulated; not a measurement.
{"formula": "Co3Ga2Al", "space_group": "P4/mmm", "property": "electron–phonon coupling and superconductivity", "method": {"name": "An attempt at harmonic phonons and their coupling to the electrons by linear response in r²SCAN, without spin–orbit coupling, and then at the isotropic Eliashberg equations, with an assumed μ* of 0.13, the conventional value (arXiv:cond-mat/9604124), which we take at the phonons' root mean square energy", "program": "dft", "known_error": "In our tests on 39 superconductors it gave 0.3 to 5.5 times the measured transition temperature, and typically 1.3 times, on 20 its λ was typically 1.5 times the value inferred from experiment, and a few metals that hardly superconduct, or don't, got transitions of up to 12 K."}, "notes": ["With an eighth of the points on the mesh for the Fermi surface, λ comes out within 1%. The full mesh's density of states is within 3% of the converged one. The phonons' own mesh wasn't refined. At q = (0, 0, 0.5), q = (0.5, 0, 0.5) and q = (0.5, 0.5, 0.5) in the reciprocal axes of the cell that is given, where a distortion would double the primitive cell, the phonons are merely interpolated, so an instability there could be missed.", "The remaining notes are on the crystal's structure and ground state.", "r²SCAN can give a metal moments that are too large, or that the real one lacks, and can choose the wrong order."], "caution": "Some of these results are doubtful; see the notes after them.", "values": {"electron_phonon_coupling_lambda": null, "superconducting_temperature_K": null}, "structure": {"cell": {"a": 2.87, "c": 8.397}, "sites": [["Co", "1a", 0, 0, 0], ["Co", "2g", 0, 0, 0.3331], ["Ga", "2h", 0.5, 0.5, 0.168], ["Al", "1d", 0.5, 0.5, 0.5]], "relaxed_in": "r²SCAN", "starting_structure": "a calculated one from the Open Quantum Materials Database"}, "ground_state": {"method": "r²SCAN", "program": "dft", "energy_above_hull_meV_per_atom": 0, "magnetic_order": "antiferromagnetic"}, "notes_on_the_results": {"notes": ["No value is given. The ground state has moments, which a run in PBEsol didn't keep, and this calculation is of the crystal without them.", "The run's numbers follow all the same. They may be far off.", "The DFT code relaxed the crystal again in r²SCAN, where its volume is 1.0% smaller and its cell's proportions change by 2%. Linear response gave its harmonic phonons and their coupling to the electrons, on a mesh that stands for a supercell 11 Å wide. The electrons' smearing of 0.4 eV, with which the phonons were calculated, can hide a weak charge-density wave. For the sums over the Fermi surface, the phonons and their coupling were interpolated onto a much denser mesh.", "Coupling: λ = 0.08, with 0.37 states per eV per atom at r²SCAN's Fermi level. The phonons that couple have a logarithmic mean of 21.0 meV and a root mean square of 25.4 meV, so λ⟨ω²⟩ = 54 meV². That product goes inversely as the mass of the atoms that move, so it weighs light atoms most, and compares the strength of scattering only between crystals of like masses. The highest phonon is 49.1 meV.", "Phonons under 24.7 meV give half of λ. By wavevector, the 33% of the zone that couples most strongly gives half. The three lowest of the 18 branches give 26%. By the atoms that move, Co gives 0.05, Ga gives 0.03 and Al gives 0.01.", "Transition: the isotropic Eliashberg equations give none down to 0.1 K with an assumed repulsion of μ* = 0.13, or even 0.10.", "The coupling makes the electrons 1 + λ = 1.08 times as heavy, and with that their heat capacity over the temperature is γ = 5.70 mJ/(mol K²) per formula unit. The bands alone give a plasma energy of E = 3.9 eV and a Fermi speed of v = 0.42 × 10⁶ m/s, in the mean over directions. With no isotropic transition, no gap, penetration depth or coherence length is given."]}, "run_times": {"this_property": ["r²SCAN single point, 2 runs (6 atoms): 6 s (128 k-points) and 17 s (1,152 k-points) on 4 vCPUs (Intel Xeon).", "r²SCAN relaxation (6 atoms, 486 k-points, 6 steps): 21 s on 4 vCPUs (Intel Xeon).", "r²SCAN DFPT electron–phonon coupling with its ground state, Boltzmann resistivity and Eliashberg equations (6 atoms, 432 k-points, 16-point q-mesh, 8,192-point fine k- and q-mesh): 40 min on 16 vCPUs (Intel Xeon).", "Together these used 11 vCPU-hours."]}}